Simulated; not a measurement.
{"formula": "RuSeS", "space_group": "Fdd2", "property": "Mössbauer parameters", "of": {"nucleus": "99Ru"}, "method": {"name": "r²SCAN", "program": "dft", "known_error": "In our tests its isomer shifts missed 11 measured ones by 0.06 mm/s on average, of a range of 1.9."}, "notes": ["The parameters are for atoms at rest. Velocities are for the γ ray of 89.4 keV. The coupling is eQVzz, for the excited level's tabulated quadrupole moment Q of +231 mb (Stone, IAEA, INDC(NDS)-0833, 2021).", "The isomer shift is against Ru metal, from the density at the nucleus by a straight line that is fitted to the measured shifts of 11 sites. Four of those are complex ions, which we calculated in salts of our own choice. We haven't compared this nucleus's calculated couplings with measured ones.", "Where the asymmetry is near 1, the signs and Vzz's axis say little."], "caution": "The crystal's structure or ground state is in some doubt; see the notes after the results.", "structure": {"cell": {"a": 9.493, "b": 11.652, "c": 7.342}, "sites": [["Ru", "16b", 0.0038, 0.244, 0], ["Se", "16b", 0.1021, 0.0652, 0.5001], ["S", "16b", 0.1026, 0.0585, 0.9997]], "relaxed_in": "r²SCAN", "starting_structure": "a calculated one from the Alexandria database"}, "values": {"sites": {"Ru": {"isomer_shift_mm_per_s": -0.48, "quadrupole_coupling_mm_per_s": -0.4, "Vzz_1e21_V_per_m2": -5.18, "asymmetry": 0.91, "Vzz_axis": "at 81° to its shortest bond (to S)"}}}, "ground_state": {"method": "r²SCAN", "program": "dft", "energy_above_hull_meV_per_atom": 64, "magnetic_order": "none"}, "notes_on_the_results": {"notes": ["By Löwdin's projections, Ru's d orbitals hold 7.34 electrons, and dxy + dx²−y² − (dxz + dyz)/2 − dz² is −0.08, with z along the axis of Vzz. These counts move charge from anions to cations, so they compare only between sites with like neighbours, and to about 0.03 electron. A positive imbalance makes Vzz more positive, but uneven p orbitals, which aren't counted, often outweigh it.", "The remaining notes are on the crystal's structure and ground state.", "Another structure of this formula, one from the Materials Project in space group P2_13, lies 45 meV per atom below the crystal.", "At its size, the gap in r²SCAN is typically 20 to 40% too narrow, by our tests, and can be under half the real one."]}, "run_times": {"this_property": ["r²SCAN single point with electric field gradients (12 atoms, 192 k-points): 16 s on 4 vCPUs (AMD EPYC).", "r²SCAN single point (12 atoms, 192 k-points): 23 s on 4 vCPUs (AMD EPYC).", "Together these used 2.6 vCPU-minutes."]}}